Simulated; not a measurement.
{"formula": "AgCrSe2", "space_group": "R3m", "property": "Bader charges", "method": {"name": "r²SCAN, with Bader's analysis of the density", "program": "our DFT code", "known_error": "In our tests on over 100 crystals, our DFT code's and VASP's mean charges of an element differed by 0.01 e in the median, and by about 0.3 e at most, in perchlorates, where our DFT code's match a calculation with all the electrons."}, "notes": ["A Bader charge is not an oxidation state: in a salt it's usually smaller, and in an alloy it also counts how the atoms share the space.", "Our own script averages the atoms' charges, and gives any maximum of the density on a bond between two like atoms of a non-metal or metalloid to those atoms.", "The remaining notes are on the crystal's structure and ground state.", "A crystal with this formula and space group has been made, but this one began from another, predicted structure, and needn't have the same arrangement of atoms.", "r²SCAN can choose the wrong magnetic order, or give one to a crystal that really has none."], "caution": "The crystal's structure or ground state is in some doubt; see the notes after the results.", "structure": {"cell": {"a": 3.708, "c": 20.173}, "sites": [["Ag", "3a", 0, 0, 0], ["Cr", "3a", 0, 0, 0.1649], ["Se", "3a", 0, 0, 0.5681], ["Se", "3a", 0, 0, 0.7625]], "relaxed_in": "r²SCAN", "starting_structure": "a calculated one from the Alexandria database"}, "values": {"mean_charges_e": {"Ag": 0.45, "Cr": 1.26, "Se": -0.85}, "mean_basin_volumes_Å3": {"Ag": 19.9, "Cr": 10.7, "Se": 24.7}}, "ground_state": {"method": "r²SCAN", "program": "our DFT code", "energy_above_hull_meV_per_atom": 44, "magnetic_order": "ferromagnetic"}, "notes_on_the_results": {"notes": ["The remaining notes are on the crystal's structure and ground state.", "The crystal lies 44 meV per atom above another structure of this formula, a measured one (COD 9012117) in space group R3m too but with its atoms arranged differently.", "Without a U, the gap in r²SCAN of a compound with moments on an open d shell can be several times too narrow."]}, "run_times": {"this_property": ["Our DFT code, r²SCAN single point with Bader charges (4 atoms, 512 k-points, spin-polarised): 34 s on 4 vCPUs (AMD EPYC)."]}}